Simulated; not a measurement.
{"formula": "Al2SnOCl6", "space_group": "P2_1/c", "property": "Mössbauer parameters", "of": {"nucleus": "119Sn"}, "method": {"name": "r²SCAN+rVV10", "program": "dft", "known_error": "In our tests its isomer shifts missed 27 measured ones by 0.12 mm/s on average, and its splittings were typically a quarter off, and too large for tin(II)."}, "notes": ["The parameters are for atoms at rest. Velocities are for the γ ray of 23.87 keV. The splitting has the sign of eQVzz, for the excited level's tabulated quadrupole moment Q of −132 mb (Stone, IAEA, INDC(NDS)-0833, 2021).", "The isomer shift is against CaSnO₃ or SnO₂, from the density at the nucleus by a straight line that is fitted to the measured shifts of 27 sites. How well it ranks similar crystals hasn't been tested.", "Spin–orbit coupling is left out, which can move the gradients at and beside Sn. In our tests it moved some heavy elements' by next to nothing, and Bi's in Bi₂Se₃ by over half.", "The remaining notes are on the crystal's structure and ground state.", "The gap of a halide in r²SCAN+rVV10 is typically 25 to 35% too narrow, by our tests.", "With spin–orbit coupling a gap in r²SCAN+rVV10 is usually too narrow, so it needn't be nearer the real one than the gap without."], "caution": "The crystal's structure or ground state is in some doubt; see the notes after the results.", "values": {"sites": {"Sn": {"isomer_shift_mm_per_s": 4.05, "quadrupole_splitting_mm_per_s": 1.03, "Vzz_1e21_V_per_m2": -12.0, "asymmetry": 0.46, "Vzz_axis": "at 42° to its shortest bond (to Cl)"}}}, "structure": {"cell": {"a": 9.337, "b": 12.003, "c": 12.432, "beta": 132.04}, "sites": [["Al", "4e", 0.0511, 0.0112, 0.1272], ["Al", "4e", 0.3649, 0.6163, 0.6313], ["Sn", "4e", 0.2279, 0.5219, 0.0191], ["O", "4e", 0.1415, 0.558, 0.5551], ["Cl", "4e", 0.0047, 0.1396, 0.4747], ["Cl", "4e", 0.0608, 0.0908, 0.8037], ["Cl", "4e", 0.2545, 0.1257, 0.2907], ["Cl", "4e", 0.3016, 0.7246, 0.47], ["Cl", "4e", 0.4398, 0.5161, 0.3192], ["Cl", "4e", 0.4953, 0.6869, 0.8358]], "relaxed_in": "r²SCAN+rVV10", "starting_structure": "a measured one from the Crystallography Open Database"}, "ground_state": {"method": "r²SCAN+rVV10", "program": "dft", "energy_above_hull_meV_per_atom": 12, "magnetic_order": "none"}, "notes_on_the_results": {"notes": ["By Löwdin's projections, Sn's valence shell holds 1.92 s and 1.29 p electrons, of which the p orbital along the axis of Vzz holds 0.50 electrons, and the two across it 0.39 each on average. These counts move charge from anions to cations, so they compare only between sites with like neighbours, and to about 0.03 electron. In our tests an imbalance of under 0.2 electron followed the gradient poorly. In a few test crystals an s electron was worth about +3.6 mm/s of shift, and a p electron −0.4.", "The remaining notes are on the crystal's structure and ground state.", "The ground state's band edges weren't searched for again with spin–orbit coupling, so its gap with that may be too wide."]}, "run_times": {"this_property": ["r²SCAN+rVV10 single point with electric field gradients (40 atoms, 36 k-points): 27 s on 16 vCPUs (AMD EPYC).", "r²SCAN+rVV10 single point (40 atoms, 36 k-points): 37 s on 16 vCPUs (AMD EPYC).", "Together these used 17 vCPU-minutes."]}}